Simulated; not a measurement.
{"material": "MoSi₂ on InGaP₂(001)", "family": "semiconductors under one contact", "design": {"semiconductor": "InGaP2", "face": "(001)", "contact": "MoSi2"}, "name": "MoSi₂ on InGaP₂(001)", "semiconductor": "InGaP2", "semiconductor_face": "(001)", "contact": "MoSi2", "contact_structure": "MoSi₂ type", "contact_space_group": "I4/mmm", "spin": "none, so any magnetic order is left out", "terminating_element": null, "segregated_element": null, "method": "Periodic cells of alternating semiconductor and contact, each with two interfaces and its own orientation of the contact, which takes the strain. The learned potential PET-MAD chose each cell's endings and arrangement. Our DFT code then relaxed all but the semiconductor's middle in r²SCAN (PAW, 480 eV). A barrier joins r²SCAN's Fermi level to the bulk's HSE06 band edges through the electrostatic potential in that middle, with spin–orbit coupling in the valence edge. It and the interface energy are means of the cell's two interfaces. The interface energy is against the bulk semiconductor and the strained contact, whose strain energy is the learned potential's, at the chemical potentials given, which are in the middle of any range that is left free, and against the pure element for any added atoms. That with no reservoir has each cell at the potentials that favour it least, of those that the two crystals allow with the difference between the two mixed elements held as given. A relaxation has settled once its forces are under 0.12 eV/Å and the next step promises under 0.03 eV, or once they are under 0.35 eV/Å and two steps have gained under 0.03 eV.", "check_against_measurements": {"summary": "The calculated electron barriers were compared with 84 published values, for cleanly laid metals and a few silicides on 16 semiconductors, and their difference between two semiconductors under one contact was 0.42 eV off (root mean square), or 0.38 eV without two partly finished cases. Diamond, SiC, GaN and ZnO were then set aside, as their barriers had been 0.6 to 1.2 eV off in separate checks of changing the contact, and on the other eleven it was 0.30 eV off, against 0.58 eV for predicting none, with barriers that were 0.16 eV too low on average, and nearly 0.4 eV on ZnS, ZnTe and CdTe. The difference between two contacts on one III–V crystal was worse than predicting none, and so was that between two nitrides or other such compounds on Si or Ge. On Ge, counting a later comparison, six of the seven contacts that were calculated under 0.35 eV measure 0.49 to 0.60. The ordered alloys, InAs, GaSb, AlSb, AlP, BP, BAs, BeTe, CdSe, the polar faces of CdS, compound contacts on any of these but Si and Ge, hole barriers, interface energies and the effect of changing the face are unchecked.", "properties": {"electron barrier": {"bar": "missed, with an error in a change of 0.42 eV, against a bar of 0.40 and 1.50 for predicting no change, once two partly finished cases are counted", "least_change_taken_as_resolved": "0.45 eV"}}, "failed": {"a barrier's change between two contacts on one III–V crystal": "an error in a change of 0.22 eV, against a bar of 0.40 and 0.17 for predicting no change", "a barrier's change between two nitrides or other such compounds on Si or Ge": "an error in a change of 0.36 eV, against a bar of 0.40 and 0.26 for predicting no change"}}, "notes": ["every interface is clean and at 0 K; the search lets the outer 3 to 4 Å of each crystal mix, which for a reactive metal can take up most or all of the contact, as that may be only 11 Å thick", "the search is short and can miss the lowest arrangement, and the barriers have no image lowering or band bending", "the k-mesh is shifted to leave out the zone's centre, so states at a band's very edge aren't sampled; a negative barrier means that the Fermi level lies in the band, and its size is rough", "VASP supplied the band edges' small steps from the k-mesh to the true extrema, and the spin–orbit shift", "the two mixed elements' chemical potentials differ as the energies of formation of InP and GaP do, or as nearly as the contact allows", "InGaP₂ is an ordered crystal, which stands for the alloy with equal parts"], "caution": "Some of these results are doubtful; see the notes after them.", "electron_barrier_eV": 0.89, "hole_barrier_eV": 0.84, "hse06_band_gap_eV": 1.73, "interface_energy_J_per_m2": 1.71, "interface_energy_with_no_reservoir_J_per_m2": 2.31, "values_are": "means over the cells", "cells_without_a_result": 0, "barrier_standard_error_eV": 0.1, "barrier_standard_error_is": "from the 0.14 eV by which such a contact's cells usually scatter", "chemical_potentials_against_the_elements_eV": {"In": -0.35, "Ga": -0.64, "P": -0.35, "Mo": -0.71, "Si": -0.35}, "cells": [{"contact_face": "(001)", "contact_strains_percent": [-1.2, -1.2], "area_angstrom2": 80.1, "formula": "Ga21In21Mo32P46Si48", "electron_barrier_eV": 0.98, "hole_barrier_eV": 0.76, "interface_energy_J_per_m2": 1.63, "rough_electron_barriers_at_the_semiconductors_upper_and_lower_faces_from_the_field_in_its_middle_eV": [0.86, 1.09], "k_mesh": [4, 4, 1], "largest_force_eV_per_angstrom": 0.082, "relaxation_settled": true, "thickest_mixed_layer_angstrom": 0.0, "contact_atoms": 80, "contact_atoms_over_3.6_angstrom_from_the_semiconductors": 48, "structure_from_the_learned_potential": {"lattice_angstrom": [[4.002, 8.004, 0.0], [-8.004, 4.002, 0.0], [2.687, -5.047, 37.851]], "species": ["Si", "Si", "Si", "Si", "Si", "Si", "Si", "Si", "Si", "Si", "Si", "Si", "Si", "Si", "Si", "Si", "Mo", "Mo", "Mo", "Mo", "Mo", "Mo", "Mo", "Mo", "P", "P", "P", "P", "P", "Ga", "P", "In", "In", "In", "In", "In", "P", "P", "P", "P", "P", "Ga", "Ga", "Ga", "Ga", "Ga", "P", "P", "P", "P", "P", "In", "In", "In", "In", "In", "P", "P", "P", "P", "P", "Ga", "Ga", "Ga", "Ga", "Ga", "P", "P", "P", "P", "P", "In", "In", "In", "In", "In", "P", "P", "P", "P", "P", "Ga", "Ga", "Ga", "Ga", "Ga", "P", "P", "P", "P", "P", "In", "In", "In", "In", "In", "P", "P", "P", "P", "P", "Ga", "Ga", "Ga", "In", "Ga", "Ga", "P", "P", "P", "P", "P", "Mo", "Mo", "Mo", "Mo", "Mo", "Mo", "Mo", "Mo", "Si", "Si", "Si", "Si", "Si", "Si", "Si", "Si", "Si", "Si", "Si", "Si", "Si", "Si", "Si", "Si", "Mo", "Mo", "Mo", "Mo", "Mo", "Mo", "Mo", "Mo", "Si", "Si", "Si", "Si", "Si", "Si", "Si", "Si", "Si", "Si", "Si", "Si", "Si", "Si", "Si", "Si", "Mo", "Mo", "Mo", "Mo", "Mo", "Mo", "Mo", "Mo"], "cartesian_positions_angstrom": [[-5.381, 8.963, -15.838], [1.622, 7.979, -15.833], [-2.364, 9.98, -15.828], [-1.377, 6.96, -15.825], [-7.379, 4.966, -15.826], [-4.373, 5.959, -15.817], [-0.397, 3.966, -15.817], [-3.371, 2.985, -15.81], [-4.375, 10.951, -14.566], [-6.376, 6.969, -14.563], [0.63, 5.968, -14.551], [-0.383, 8.972, -14.538], [-3.359, 7.98, -14.534], [-5.382, 3.97, -14.454], [-1.372, 1.958, -14.432], [-2.384, 4.993, -14.4], [-7.38, 4.944, -13.294], [1.603, 7.889, -13.281], [-4.435, 6.082, -13.281], [-3.397, 2.935, -13.258], [-0.298, 3.99, -13.241], [-1.332, 7.046, -13.213], [-5.375, 8.982, -13.231], [-2.406, 9.915, -13.189], [-4.371, 11.043, -12.09], [0.618, 5.944, -12.024], [-0.34, 8.997, -12.011], [-6.438, 6.911, -12.019], [-3.341, 7.896, -11.965], [-5.276, 4.034, -11.767], [-1.91, 3.592, -11.381], [-2.014, 5.887, -10.202], [-1.97, 10.226, -9.874], [-1.97, 1.612, -9.824], [1.921, 6.721, -9.792], [-6.023, 5.743, -9.733], [-4.03, 10.012, -8.389], [-3.903, 6.03, -8.396], [-0.104, 6.039, -8.381], [0.007, 10.0, -8.29], [-0.008, 1.958, -8.228], [-3.953, 4.028, -7.043], [-4.005, 8.013, -7.071], [0.025, -0.044, -6.962], [0.013, 4.046, -7.05], [-0.077, 7.993, -7.006], [-5.959, 4.0, -5.707], [2.012, 4.01, -5.739], [1.973, 7.989, -5.719], [-1.976, 4.006, -5.716], [-2.048, 8.008, -5.7], [-2.001, 10.005, -4.164], [-6.003, 6.003, -4.164], [2.001, 6.003, -4.164], [-2.001, 2.001, -4.164], [-2.001, 6.003, -4.164], [0.0, 10.005, -2.616], [-4.002, 6.003, -2.616], [-4.002, 10.005, -2.616], [0.0, 2.001, -2.616], [0.0, 6.003, -2.616], [-4.002, 4.002, -1.308], [-4.002, 8.004, -1.308], [0.0, 0.0, -1.308], [0.0, 4.002, -1.308], [0.0, 8.004, -1.308], [-6.003, 4.002, 0.0], [2.001, 4.002, 0.0], [2.001, 8.004, 0.0], [-2.001, 4.002, 0.0], [-2.001, 8.004, 0.0], [-2.001, 10.005, 1.549], [-6.003, 6.003, 1.549], [2.001, 6.003, 1.549], [-2.001, 2.001, 1.549], [-2.001, 6.003, 1.549], [0.0, 10.005, 3.098], [-4.002, 6.003, 3.098], [-4.002, 10.005, 3.098], [0.0, 2.001, 3.098], [0.0, 6.003, 3.098], [-4.002, 4.002, 4.406], [-4.002, 8.004, 4.406], [0.0, 0.0, 4.406], [0.0, 4.002, 4.406], [0.0, 8.004, 4.406], [-6.019, 4.002, 5.733], [2.027, 4.019, 5.71], [2.002, 7.935, 5.694], [-1.997, 4.023, 5.666], [-2.026, 7.951, 5.779], [-1.828, 1.981, 7.114], [-2.15, 9.994, 7.278], [-6.086, 6.032, 7.263], [2.034, 5.976, 7.328], [-1.969, 5.907, 7.347], [0.057, 9.936, 8.524], [-4.042, 5.841, 8.816], [-0.026, 2.473, 8.768], [0.071, 5.793, 8.948], [-4.086, 10.314, 9.003], [0.053, 7.97, 9.652], [-4.128, 3.759, 9.925], [-0.042, 0.501, 9.944], [-3.709, 7.009, 11.07], [0.303, 4.968, 11.322], [-4.703, 9.817, 11.343], [2.289, 8.863, 11.662], [-5.688, 2.958, 11.679], [-6.639, 5.936, 11.738], [-2.647, 3.962, 11.751], [-0.752, 7.872, 11.78], [-7.665, 3.964, 12.881], [-0.728, 2.87, 12.929], [-5.743, 7.893, 12.933], [-2.599, 8.979, 12.951], [-1.693, 5.91, 12.953], [1.3, 7.011, 12.96], [-3.68, 1.937, 12.972], [-4.716, 4.852, 12.987], [-3.698, 6.948, 14.14], [0.31, 4.918, 14.147], [-4.688, 9.921, 14.148], [-1.676, 0.915, 14.247], [-6.694, 5.928, 14.246], [-5.694, 2.923, 14.258], [-2.687, 3.919, 14.276], [-0.685, 7.927, 14.281], [-5.692, 7.937, 15.504], [-2.706, 8.925, 15.518], [1.318, 6.91, 15.521], [-0.683, 2.928, 15.523], [-1.694, 5.925, 15.523], [-4.69, 4.937, 15.534], [-7.697, 3.912, 15.533], [-3.689, 1.922, 15.542], [-0.691, 7.926, 16.837], [0.312, 4.923, 16.821], [-4.692, 9.927, 16.818], [-3.694, 6.93, 16.822], [-2.688, 3.923, 16.837], [-1.685, 0.92, 16.832], [-6.696, 5.925, 16.83], [-5.697, 2.924, 16.837], [1.312, 6.923, 18.116], [-5.693, 7.928, 18.107], [-2.694, 8.926, 18.118], [-1.69, 5.926, 18.11], [-0.688, 2.924, 18.115], [-7.695, 3.923, 18.124], [-4.694, 4.927, 18.115], [-3.692, 1.921, 18.121], [-0.692, 7.926, 19.442], [0.312, 4.925, 19.431], [-4.693, 9.927, 19.443], [-3.694, 6.928, 19.432], [-2.692, 3.923, 19.434], [-1.692, 0.921, 19.443], [-6.694, 5.927, 19.438], [-5.698, 2.922, 19.444], [-2.696, 8.926, 20.726], [-1.689, 5.92, 20.717], [1.312, 6.923, 20.722], [-5.695, 7.926, 20.715], [-4.694, 4.925, 20.715], [-3.692, 1.924, 20.712], [-0.686, 2.925, 20.722], [-7.694, 3.929, 20.732]]}, "structure_relaxed_in_r2scan": {"lattice_angstrom": [[4.002, 8.004, 0.0], [-8.004, 4.002, 0.0], [2.642, -5.053, 37.902]], "species": ["Si", "Si", "Si", "Si", "Si", "Si", "Si", "Si", "Si", "Si", "Si", "Si", "Si", "Si", "Si", "Si", "Mo", "Mo", "Mo", "Mo", "Mo", "Mo", "Mo", "Mo", "P", "P", "P", "P", "P", "Ga", "P", "In", "In", "In", "In", "In", "P", "P", "P", "P", "P", "Ga", "Ga", "Ga", "Ga", "Ga", "P", "P", "P", "P", "P", "In", "In", "In", "In", "In", "P", "P", "P", "P", "P", "Ga", "Ga", "Ga", "Ga", "Ga", "P", "P", "P", "P", "P", "In", "In", "In", "In", "In", "P", "P", "P", "P", "P", "Ga", "Ga", "Ga", "Ga", "Ga", "P", "P", "P", "P", "P", "In", "In", "In", "In", "In", "P", "P", "P", "P", "P", "Ga", "Ga", "Ga", "In", "Ga", "Ga", "P", "P", "P", "P", "P", "Mo", "Mo", "Mo", "Mo", "Mo", "Mo", "Mo", "Mo", "Si", "Si", "Si", "Si", "Si", "Si", "Si", "Si", "Si", "Si", "Si", "Si", "Si", "Si", "Si", "Si", "Mo", "Mo", "Mo", "Mo", "Mo", "Mo", "Mo", "Mo", "Si", "Si", "Si", "Si", "Si", "Si", "Si", "Si", "Si", "Si", "Si", "Si", "Si", "Si", "Si", "Si", "Mo", "Mo", "Mo", "Mo", "Mo", "Mo", "Mo", "Mo"], "cartesian_positions_angstrom": [[-5.349, 8.978, -15.856], [1.654, 7.989, -15.843], [-2.331, 9.988, -15.844], [-1.347, 6.969, -15.838], [-7.347, 4.982, -15.845], [-4.342, 5.97, -15.839], [-0.374, 3.97, -15.844], [-3.333, 2.993, -15.839], [-4.345, 10.964, -14.563], [-6.334, 6.996, -14.57], [0.666, 5.966, -14.551], [-0.357, 8.976, -14.543], [-3.333, 7.992, -14.53], [-5.354, 3.978, -14.48], [-1.347, 1.953, -14.46], [-2.355, 5.013, -14.442], [-7.349, 4.974, -13.298], [1.634, 7.91, -13.278], [-4.388, 6.068, -13.285], [-3.363, 2.966, -13.289], [-0.287, 3.978, -13.264], [-1.299, 7.027, -13.206], [-5.36, 8.989, -13.159], [-2.362, 9.922, -13.156], [-4.312, 11.085, -12.105], [0.59, 5.92, -12.024], [-0.273, 9.032, -12.042], [-6.441, 6.919, -12.016], [-3.298, 7.887, -11.982], [-5.188, 4.012, -11.727], [-1.903, 3.605, -11.377], [-1.967, 5.858, -10.113], [-2.038, 10.117, -9.962], [-2.038, 1.602, -9.818], [1.911, 6.648, -9.828], [-6.015, 5.754, -9.736], [-4.047, 10.008, -8.392], [-3.915, 6.015, -8.378], [-0.082, 6.036, -8.337], [-0.064, 9.992, -8.304], [-0.031, 1.945, -8.256], [-3.983, 4.007, -7.039], [-4.028, 8.003, -7.065], [0.011, -0.041, -6.973], [0.004, 4.017, -7.041], [-0.086, 8.005, -6.99], [-5.979, 4.0, -5.704], [1.998, 4.004, -5.729], [1.968, 7.995, -5.714], [-1.993, 4.001, -5.719], [-2.066, 8.01, -5.696], [-2.001, 10.005, -4.164], [-6.003, 6.003, -4.164], [2.001, 6.003, -4.164], [-2.001, 2.001, -4.164], [-2.001, 6.003, -4.164], [0.0, 10.005, -2.616], [-4.002, 6.003, -2.616], [-4.002, 10.005, -2.616], [0.0, 2.001, -2.616], [0.0, 6.003, -2.616], [-4.002, 4.002, -1.308], [-4.002, 8.004, -1.308], [0.0, 0.0, -1.308], [0.0, 4.002, -1.308], [0.0, 8.004, -1.308], [-6.003, 4.002, 0.0], [2.001, 4.002, 0.0], [2.001, 8.004, 0.0], [-2.001, 4.002, 0.0], [-2.001, 8.004, 0.0], [-2.001, 10.005, 1.549], [-6.003, 6.003, 1.549], [2.001, 6.003, 1.549], [-2.001, 2.001, 1.549], [-2.001, 6.003, 1.549], [0.0, 10.005, 3.098], [-4.002, 6.003, 3.098], [-4.002, 10.005, 3.098], [0.0, 2.001, 3.098], [0.0, 6.003, 3.098], [-4.002, 4.002, 4.406], [-4.002, 8.004, 4.406], [0.0, 0.0, 4.406], [0.0, 4.002, 4.406], [0.0, 8.004, 4.406], [-6.015, 4.008, 5.738], [2.017, 4.008, 5.704], [2.006, 7.957, 5.698], [-1.987, 4.032, 5.689], [-2.015, 7.947, 5.752], [-1.788, 1.996, 7.151], [-2.111, 9.973, 7.254], [-6.088, 6.04, 7.28], [2.051, 5.974, 7.297], [-1.943, 5.944, 7.36], [0.077, 9.957, 8.522], [-4.031, 5.891, 8.822], [0.012, 2.384, 8.864], [0.102, 5.888, 8.934], [-4.056, 10.182, 8.962], [0.329, 8.048, 9.768], [-4.121, 3.802, 9.892], [0.04, 0.328, 9.922], [-3.665, 7.106, 11.03], [0.292, 5.029, 11.246], [-4.718, 9.795, 11.33], [2.233, 8.82, 11.595], [-5.731, 2.991, 11.623], [-6.619, 5.998, 11.732], [-2.688, 3.962, 11.757], [-0.784, 7.856, 11.786], [-7.719, 3.935, 12.706], [-0.732, 2.854, 12.897], [-5.759, 7.934, 12.961], [-2.609, 8.994, 12.951], [-1.694, 5.896, 12.929], [1.267, 7.011, 12.971], [-3.702, 1.95, 12.927], [-4.747, 4.863, 12.957], [-3.713, 6.971, 14.135], [0.282, 4.908, 14.162], [-4.71, 9.945, 14.152], [-1.708, 0.928, 14.216], [-6.707, 5.944, 14.208], [-5.706, 2.931, 14.23], [-2.702, 3.91, 14.25], [-0.704, 7.926, 14.266], [-5.706, 7.937, 15.512], [-2.718, 8.931, 15.521], [1.302, 6.922, 15.529], [-0.699, 2.929, 15.517], [-1.709, 5.931, 15.527], [-4.703, 4.942, 15.526], [-7.712, 3.923, 15.533], [-3.709, 1.928, 15.537], [-0.708, 7.934, 16.842], [0.293, 4.928, 16.816], [-4.703, 9.936, 16.823], [-3.705, 6.929, 16.813], [-2.701, 3.929, 16.835], [-1.7, 0.928, 16.82], [-6.715, 5.926, 16.824], [-5.712, 2.934, 16.827], [1.295, 6.929, 18.12], [-5.708, 7.93, 18.111], [-2.707, 8.93, 18.122], [-1.704, 5.931, 18.118], [-0.702, 2.929, 18.118], [-7.709, 3.93, 18.126], [-4.706, 4.932, 18.116], [-3.707, 1.928, 18.122], [-0.7, 7.933, 19.467], [0.3, 4.927, 19.457], [-4.709, 9.93, 19.467], [-3.708, 6.926, 19.46], [-2.706, 3.926, 19.459], [-1.707, 0.931, 19.466], [-6.707, 5.934, 19.462], [-5.706, 2.93, 19.468], [-2.708, 8.928, 20.763], [-1.7, 5.922, 20.751], [1.295, 6.926, 20.758], [-5.709, 7.927, 20.747], [-4.705, 4.928, 20.75], [-3.704, 1.934, 20.742], [-0.703, 2.936, 20.759], [-7.708, 3.937, 20.762]]}}, {"contact_face": "(112)", "contact_strains_percent": [-0.9, -1.2], "area_angstrom2": 80.1, "formula": "Ga20In20Mo28P46Si48", "electron_barrier_eV": 0.81, "hole_barrier_eV": 0.93, "interface_energy_J_per_m2": 1.79, "rough_electron_barriers_at_the_semiconductors_upper_and_lower_faces_from_the_field_in_its_middle_eV": [0.67, 0.95], "k_mesh": [4, 4, 1], "largest_force_eV_per_angstrom": 0.05, "relaxation_settled": true, "thickest_mixed_layer_angstrom": 0.0, "contact_atoms": 76, "contact_atoms_over_3.6_angstrom_from_the_semiconductors": 45, "structure_from_the_learned_potential": {"lattice_angstrom": [[4.002, 8.004, 0.0], [-8.004, 4.002, 0.0], [-5.409, -1.141, 36.857]], "species": ["Si", "Si", "Si", "Si", "Si", "Si", "Si", "Si", "Mo", "Mo", "Mo", "Mo", "Si", "Si", "Si", "Si", "Si", "Si", "Si", "Mo", "Mo", "Mo", "Mo", "Si", "P", "P", "P", "P", "P", "In", "In", "In", "In", "In", "P", "P", "P", "P", "P", "Ga", "Ga", "Ga", "Ga", "Ga", "P", "P", "P", "P", "P", "In", "In", "In", "In", "In", "P", "P", "P", "P", "P", "Ga", "Ga", "Ga", "Ga", "Ga", "P", "P", "P", "P", "P", "In", "In", "In", "In", "In", "P", "P", "P", "P", "P", "Ga", "Ga", "Ga", "Ga", "Ga", "P", "P", "P", "P", "P", "In", "In", "In", "In", "In", "P", "P", "P", "P", "P", "Ga", "Ga", "Ga", "Ga", "Ga", "P", "P", "P", "P", "P", "P", "Mo", "Mo", "Mo", "Mo", "Si", "Si", "Si", "Si", "Si", "Si", "Si", "Si", "Mo", "Mo", "Mo", "Mo", "Si", "Si", "Si", "Si", "Si", "Si", "Si", "Si", "Mo", "Mo", "Mo", "Mo", "Si", "Si", "Si", "Si", "Si", "Si", "Si", "Si", "Mo", "Mo", "Mo", "Mo", "Si", "Si", "Si", "Si", "Si", "Si", "Si", "Si", "Mo", "Mo", "Mo", "Mo"], "cartesian_positions_angstrom": [[1.814, 7.947, -15.755], [-2.182, 9.956, -15.7], [-4.186, 5.945, -15.69], [-0.18, 3.937, -15.652], [-6.689, 5.906, -15.05], [-4.696, 9.946, -15.039], [-2.682, 3.902, -15.019], [-0.688, 7.963, -15.003], [0.822, 5.986, -14.488], [-3.197, 7.956, -14.429], [-1.187, 1.896, -14.418], [-5.171, 3.933, -14.349], [-1.749, 5.951, -13.858], [-5.772, 7.951, -13.805], [-7.687, 3.915, -13.673], [-3.67, 1.925, -13.622], [1.84, 7.882, -13.201], [-2.215, 9.924, -13.101], [-4.122, 6.018, -12.966], [-4.703, 9.836, -12.521], [-6.58, 5.928, -12.506], [-2.645, 4.001, -12.452], [-0.756, 7.887, -12.418], [-0.186, 5.176, -12.283], [-0.736, 2.671, -12.173], [-3.231, 7.916, -11.927], [-5.067, 4.053, -11.82], [1.697, 4.221, -11.384], [1.407, 7.81, -11.043], [-1.668, 9.812, -10.262], [-2.051, 5.797, -10.207], [-2.052, 2.092, -9.916], [-6.034, 6.025, -9.753], [2.017, 5.92, -9.441], [-3.732, 10.007, -8.436], [-3.922, 6.039, -8.391], [-4.025, 2.047, -8.31], [-0.189, 5.962, -8.29], [-0.075, 2.02, -8.283], [-4.012, 4.051, -7.038], [-3.937, 8.037, -7.058], [0.031, -0.02, -7.045], [-0.039, 4.005, -6.955], [-0.018, 8.008, -7.032], [-5.996, 4.016, -5.717], [2.033, 4.009, -5.743], [2.01, 7.984, -5.747], [-2.041, 3.997, -5.688], [-1.988, 8.007, -5.699], [-2.001, 10.005, -4.164], [-6.003, 6.003, -4.164], [2.001, 6.003, -4.164], [-2.001, 2.001, -4.164], [-2.001, 6.003, -4.164], [0.0, 10.005, -2.616], [-4.002, 6.003, -2.616], [-4.002, 10.005, -2.616], [0.0, 2.001, -2.616], [0.0, 6.003, -2.616], [-4.002, 4.002, -1.308], [-4.002, 8.004, -1.308], [0.0, 0.0, -1.308], [0.0, 4.002, -1.308], [0.0, 8.004, -1.308], [-6.003, 4.002, 0.0], [2.001, 4.002, 0.0], [2.001, 8.004, 0.0], [-2.001, 4.002, 0.0], [-2.001, 8.004, 0.0], [-2.001, 10.005, 1.549], [-6.003, 6.003, 1.549], [2.001, 6.003, 1.549], [-2.001, 2.001, 1.549], [-2.001, 6.003, 1.549], [0.0, 10.005, 3.098], [-4.002, 6.003, 3.098], [-4.002, 10.005, 3.098], [0.0, 2.001, 3.098], [0.0, 6.003, 3.098], [-4.002, 4.002, 4.406], [-4.002, 8.004, 4.406], [0.0, 0.0, 4.406], [0.0, 4.002, 4.406], [0.0, 8.004, 4.406], [-5.986, 3.958, 5.748], [2.014, 3.992, 5.717], [1.992, 8.01, 5.661], [-2.025, 3.981, 5.736], [-1.997, 8.046, 5.73], [2.089, 6.04, 7.198], [-1.988, 6.026, 7.223], [-2.126, 1.941, 7.256], [-6.025, 5.982, 7.254], [-1.978, 9.994, 7.384], [-0.096, 1.841, 8.704], [0.079, 6.046, 8.691], [-3.987, 6.079, 8.819], [-4.03, 10.038, 8.914], [0.008, 9.908, 9.066], [0.023, 3.939, 9.749], [-3.663, 4.085, 10.052], [-4.272, 8.033, 10.213], [-7.804, 4.003, 10.318], [-0.222, 7.757, 10.383], [-1.682, 4.639, 11.292], [-6.376, 7.176, 11.318], [1.482, 6.714, 12.046], [-2.582, 8.725, 12.054], [-4.718, 4.705, 12.11], [-0.785, 2.549, 12.187], [-7.09, 4.869, 12.658], [-1.099, 6.694, 12.672], [-3.078, 2.841, 12.733], [-5.128, 8.73, 12.759], [-1.661, 10.681, 13.046], [2.305, 8.631, 13.124], [-3.637, 6.67, 13.182], [0.411, 4.76, 13.385], [-0.113, 8.791, 13.904], [-4.08, 10.79, 13.905], [-2.123, 4.769, 14.012], [-6.078, 6.784, 14.025], [-2.63, 8.711, 14.552], [1.379, 6.743, 14.586], [-0.601, 2.764, 14.616], [-4.631, 4.738, 14.611], [-7.112, 4.762, 15.238], [-3.122, 2.757, 15.245], [-1.108, 6.775, 15.26], [-5.089, 8.775, 15.291], [-1.631, 10.731, 15.863], [-3.624, 6.726, 15.89], [2.383, 8.748, 15.888], [0.38, 4.739, 15.949], [-0.116, 8.76, 16.554], [-4.112, 10.765, 16.556], [-2.114, 4.757, 16.583], [-6.11, 6.761, 16.593], [-4.613, 4.761, 17.219], [-0.607, 2.764, 17.235], [-2.608, 8.773, 17.211], [1.4, 6.78, 17.226], [-1.112, 6.766, 17.88], [-5.11, 8.767, 17.895], [-3.116, 2.756, 17.88], [-7.112, 4.759, 17.877], [2.397, 8.771, 18.524], [-1.61, 10.77, 18.523], [0.398, 4.78, 18.535], [-3.605, 6.778, 18.52], [-2.102, 4.789, 19.184], [-6.098, 6.79, 19.197], [-0.096, 8.79, 19.182], [-4.096, 10.794, 19.193], [1.402, 6.782, 19.86], [-2.597, 8.791, 19.847], [-0.607, 2.778, 19.837], [-4.613, 4.765, 19.831], [-7.108, 4.788, 20.48], [-3.097, 2.783, 20.469], [-5.103, 8.798, 20.507], [-1.091, 6.789, 20.487]]}, "structure_relaxed_in_r2scan": {"lattice_angstrom": [[4.002, 8.004, 0.0], [-8.004, 4.002, 0.0], [-5.431, -1.174, 36.839]], "species": ["Si", "Si", "Si", "Si", "Si", "Si", "Si", "Si", "Mo", "Mo", "Mo", "Mo", "Si", "Si", "Si", "Si", "Si", "Si", "Si", "Mo", "Mo", "Mo", "Mo", "Si", "P", "P", "P", "P", "P", "In", "In", "In", "In", "In", "P", "P", "P", "P", "P", "Ga", "Ga", "Ga", "Ga", "Ga", "P", "P", "P", "P", "P", "In", "In", "In", "In", "In", "P", "P", "P", "P", "P", "Ga", "Ga", "Ga", "Ga", "Ga", "P", "P", "P", "P", "P", "In", "In", "In", "In", "In", "P", "P", "P", "P", "P", "Ga", "Ga", "Ga", "Ga", "Ga", "P", "P", "P", "P", "P", "In", "In", "In", "In", "In", "P", "P", "P", "P", "P", "Ga", "Ga", "Ga", "Ga", "Ga", "P", "P", "P", "P", "P", "P", "Mo", "Mo", "Mo", "Mo", "Si", "Si", "Si", "Si", "Si", "Si", "Si", "Si", "Mo", "Mo", "Mo", "Mo", "Si", "Si", "Si", "Si", "Si", "Si", "Si", "Si", "Mo", "Mo", "Mo", "Mo", "Si", "Si", "Si", "Si", "Si", "Si", "Si", "Si", "Mo", "Mo", "Mo", "Mo", "Si", "Si", "Si", "Si", "Si", "Si", "Si", "Si", "Mo", "Mo", "Mo", "Mo"], "cartesian_positions_angstrom": [[1.802, 7.965, -15.726], [-2.184, 9.973, -15.665], [-4.198, 5.963, -15.662], [-0.186, 3.955, -15.626], [-6.705, 5.933, -15.023], [-4.71, 9.954, -15.04], [-2.684, 3.918, -15.001], [-0.693, 7.977, -14.983], [0.819, 5.988, -14.467], [-3.218, 7.968, -14.392], [-1.207, 1.897, -14.41], [-5.183, 3.937, -14.328], [-1.781, 5.952, -13.836], [-5.802, 7.936, -13.773], [-7.72, 3.905, -13.662], [-3.7, 1.931, -13.574], [1.813, 7.901, -13.195], [-2.248, 9.957, -13.023], [-4.143, 6.018, -12.911], [-4.743, 9.853, -12.506], [-6.604, 5.89, -12.494], [-2.68, 3.97, -12.441], [-0.763, 7.868, -12.427], [-0.238, 5.227, -12.256], [-0.805, 2.581, -12.14], [-3.242, 7.922, -11.882], [-5.108, 4.011, -11.802], [1.631, 4.226, -11.411], [1.388, 7.785, -11.031], [-1.676, 9.768, -10.241], [-2.041, 5.721, -10.186], [-2.065, 2.083, -9.906], [-6.048, 6.044, -9.772], [2.028, 5.86, -9.453], [-3.728, 10.008, -8.431], [-3.928, 6.047, -8.41], [-4.021, 2.03, -8.306], [-0.173, 5.944, -8.282], [-0.075, 2.011, -8.282], [-4.013, 4.056, -7.051], [-3.928, 8.032, -7.065], [0.038, -0.022, -7.048], [-0.03, 3.991, -6.951], [-0.007, 7.987, -7.033], [-5.991, 4.017, -5.713], [2.041, 4.008, -5.737], [2.018, 7.983, -5.741], [-2.041, 3.999, -5.688], [-1.982, 8.007, -5.695], [-2.001, 10.005, -4.164], [-6.003, 6.003, -4.164], [2.001, 6.003, -4.164], [-2.001, 2.001, -4.164], [-2.001, 6.003, -4.164], [0.0, 10.005, -2.616], [-4.002, 6.003, -2.616], [-4.002, 10.005, -2.616], [0.0, 2.001, -2.616], [0.0, 6.003, -2.616], [-4.002, 4.002, -1.308], [-4.002, 8.004, -1.308], [0.0, 0.0, -1.308], [0.0, 4.002, -1.308], [0.0, 8.004, -1.308], [-6.003, 4.002, 0.0], [2.001, 4.002, 0.0], [2.001, 8.004, 0.0], [-2.001, 4.002, 0.0], [-2.001, 8.004, 0.0], [-2.001, 10.005, 1.549], [-6.003, 6.003, 1.549], [2.001, 6.003, 1.549], [-2.001, 2.001, 1.549], [-2.001, 6.003, 1.549], [0.0, 10.005, 3.098], [-4.002, 6.003, 3.098], [-4.002, 10.005, 3.098], [0.0, 2.001, 3.098], [0.0, 6.003, 3.098], [-4.002, 4.002, 4.406], [-4.002, 8.004, 4.406], [0.0, 0.0, 4.406], [0.0, 4.002, 4.406], [0.0, 8.004, 4.406], [-5.989, 3.961, 5.748], [2.015, 3.983, 5.721], [1.996, 7.998, 5.667], [-2.021, 3.969, 5.729], [-1.995, 8.033, 5.728], [2.118, 6.026, 7.208], [-1.964, 6.006, 7.224], [-2.116, 1.933, 7.261], [-6.012, 5.978, 7.277], [-1.979, 9.986, 7.374], [-0.093, 1.859, 8.722], [0.103, 6.028, 8.698], [-3.946, 6.028, 8.824], [-4.013, 10.021, 8.926], [0.007, 9.876, 9.042], [0.042, 3.951, 9.808], [-3.637, 4.022, 10.069], [-4.236, 7.99, 10.203], [-7.785, 4.003, 10.33], [-0.226, 7.745, 10.366], [-1.675, 4.689, 11.313], [-6.26, 7.205, 11.238], [1.46, 6.757, 12.05], [-2.576, 8.767, 12.047], [-4.728, 4.749, 12.085], [-0.838, 2.505, 12.123], [-7.093, 4.894, 12.667], [-1.094, 6.769, 12.665], [-3.097, 2.918, 12.703], [-5.12, 8.787, 12.751], [-1.664, 10.736, 13.09], [2.301, 8.696, 13.182], [-3.63, 6.732, 13.195], [0.434, 4.819, 13.342], [-0.134, 8.831, 13.883], [-4.082, 10.823, 13.892], [-2.129, 4.819, 13.968], [-6.083, 6.826, 13.982], [-2.622, 8.755, 14.561], [1.371, 6.803, 14.564], [-0.606, 2.788, 14.557], [-4.647, 4.783, 14.594], [-7.13, 4.79, 15.227], [-3.126, 2.796, 15.235], [-1.112, 6.814, 15.248], [-5.101, 8.806, 15.265], [-1.635, 10.764, 15.858], [-3.633, 6.763, 15.875], [2.379, 8.783, 15.892], [0.376, 4.775, 15.922], [-0.115, 8.788, 16.542], [-4.126, 10.79, 16.548], [-2.114, 4.782, 16.552], [-6.129, 6.789, 16.567], [-4.624, 4.786, 17.214], [-0.617, 2.79, 17.219], [-2.618, 8.794, 17.205], [1.39, 6.802, 17.234], [-1.124, 6.782, 17.885], [-5.122, 8.78, 17.898], [-3.129, 2.773, 17.873], [-7.129, 4.769, 17.872], [2.379, 8.783, 18.515], [-1.623, 10.779, 18.515], [0.38, 4.785, 18.518], [-3.622, 6.782, 18.5], [-2.12, 4.794, 19.178], [-6.119, 6.791, 19.187], [-0.119, 8.788, 19.176], [-4.118, 10.793, 19.184], [1.378, 6.779, 19.863], [-2.618, 8.783, 19.845], [-0.627, 2.772, 19.834], [-4.634, 4.767, 19.846], [-7.141, 4.783, 20.472], [-3.113, 2.77, 20.46], [-5.136, 8.787, 20.491], [-1.111, 6.776, 20.48]]}}], "notes_on_the_results": {"notes": ["in cells 1 and 2 the two interfaces together are rich in the semiconductor's anions, as the search could choose among a face's endings and add atoms; a real contact with fewer to draw on could have another barrier", "the search could add or remove atoms at the chemical potentials given, as if from a reservoir, and the interface energy includes what that gained; had the two crystals been their only source, with pure elements left over or the alloy's proportions shifted, the same cells would give 2.31 J/m², or less if those elements reacted in turn", "along (001) this ordered alloy is a stack of pure planes, and the search tried only three of each face's four endings, so which parent compound's layer meets the contact, and a surplus of up to a plane, may come from that limit or from only a slight preference"]}, "run_times": ["structure search with the learned potential PET-MAD, 4 runs (136 to 178 atoms): 573 to 990 s each on 16 vCPUs (AMD EPYC, Intel Xeon).", "r²SCAN relaxation in our DFT code, 2 runs (162 to 168 atoms): 200 to 210 s each on 16 vCPUs (AMD EPYC).", "r²SCAN single point in our DFT code (168 atoms): 1,267 s on 16 vCPUs (Intel Xeon).", "r²SCAN single point in our DFT code (162 atoms): 281 s on 16 vCPUs (Intel Xeon)."]}